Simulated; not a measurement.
{"formula": "NaFe(SO4)2", "space_group": "C2/m", "property": "Bader charges", "method": {"name": "r²SCAN+U (U = 2.5 eV on Fe), with Bader's analysis of the density", "program": "our DFT code", "known_error": "In our tests on over 100 crystals, our DFT code's and VASP's mean charges of an element differed by 0.01 e in the median, and by about 0.3 e at most, in perchlorates, where our DFT code's match a calculation with all the electrons."}, "notes": ["A Bader charge is not an oxidation state: in a salt it's usually smaller, and in an alloy it also counts how the atoms share the space.", "Our own script averages the atoms' charges, and gives any maximum of the density on a bond between two like atoms of a non-metal or metalloid to those atoms.", "The remaining notes are on the crystal's structure and ground state.", "In our tests on oxides, the gap in r²SCAN with a U missed measured ones by 0.5 eV on average, and was about as often too wide as too narrow.", "r²SCAN+U can choose the wrong magnetic order, or give one to a crystal that really has none."], "structure": {"cell": {"a": 8.019, "b": 5.2, "c": 7.09, "beta": 91.52}, "sites": [["Na", "2a", 0, 0, 0], ["Fe", "2c", 0, 0, 0.5], ["S", "4i", 0.3601, 0, 0.723], ["O", "4i", 0.2406, 0, 0.5599], ["O", "4i", 0.2824, 0, 0.9036], ["O", "8j", 0.0313, 0.2672, 0.2947]], "relaxed_in": "r²SCAN+U (U = 2.5 eV on Fe)", "starting_structure": "a calculated one from the Materials Project"}, "values": {"mean_charges_e": {"Na": 0.92, "Fe": 2.07, "S": 4.1, "O": -1.4}, "mean_basin_volumes_Å3": {"Na": 9.0, "Fe": 7.5, "S": 3.5, "O": 15.3}}, "ground_state": {"method": "r²SCAN+U", "program": "our DFT code", "energy_above_hull_meV_per_atom": 0, "magnetic_order": "antiferromagnetic"}, "run_times": {"this_property": ["Our DFT code, r²SCAN+U single point with Bader charges (24 atoms, 144 k-points, spin-polarised): 49 s on 16 vCPUs (AMD EPYC)."]}}